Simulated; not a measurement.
{"formula": "Ta2O5", "space_group": "Cmcm", "property": "Bader charges", "method": {"name": "r²SCAN, with Bader's analysis of the density", "program": "our DFT code", "known_error": "In our tests on over 100 crystals, our DFT code's and VASP's mean charges of an element differed by 0.01 e in the median, and by about 0.3 e at most, in perchlorates, where our DFT code's match a calculation with all the electrons."}, "notes": ["Sites are numbered by element in the order of the structure's list, and are given only where an element's atoms differ by 0.05 e or more.", "A Bader charge is not an oxidation state: in a salt it's usually smaller, and in an alloy it also counts how the atoms share the space.", "Our own script averages the atoms' charges, and gives any maximum of the density on a bond between two like atoms of a non-metal or metalloid to those atoms.", "The values leave out spin–orbit coupling.", "The remaining notes are on the crystal's structure and ground state.", "In a wide-gap oxide of Ti, V, Nb, Ta, Mo or W, the gap in r²SCAN is typically 0 to 15% below the measured edge of absorption, by our tests."], "caution": "The crystal's structure or ground state is in some doubt; see the notes after the results.", "values": {"mean_charges_e": {"Ta": 3.0, "O": -1.2}, "charges_of_unlike_sites_e": {"O1": -1.19, "O2": -1.13, "O3": -1.28}, "mean_basin_volumes_Å3": {"Ta": 9.6, "O": 15.6}}, "structure": {"cell": {"a": 3.805, "b": 10.021, "c": 10.308}, "sites": [["Ta", "8f", 0, 0.1319, 0.0731], ["O", "4c", 0, 0.1904, 0.25], ["O", "8f", 0, 0.0465, 0.6108], ["O", "8f", 0, 0.3206, 0.5438]], "relaxed_in": "r²SCAN", "starting_structure": "a calculated one from the Alexandria database"}, "ground_state": {"method": "r²SCAN", "program": "our DFT code", "energy_above_hull_meV_per_atom": 79, "magnetic_order": "none"}, "notes_on_the_results": {"notes": ["The remaining notes are on the crystal's structure and ground state.", "The crystal lies 79 meV per atom above another structure of this formula, one built by analogy with a form of Nb₂O₅, in space group C2/c.", "Another structure of this formula, one from the Materials Project in space group C2/m, lies 65 meV per atom below the crystal."]}, "run_times": {"this_property": ["Our DFT code, r²SCAN single point with Bader charges (14 atoms, 192 k-points): 26 s on 4 vCPUs (AMD EPYC)."]}}